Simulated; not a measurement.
{"formula": "Rb2NaRhF6", "space_group": "Fm-3m", "property": "phonon spectrum", "method": {"name": "harmonic phonons by finite displacements in r²SCAN", "program": "The DFT code for the forces and phonopy 4.13 for the interpolation, with our own scripts for the force constants and sums", "known_error": "In our tests of r²SCAN on insulators without moments, the highest optical frequency at Γ, without any longitudinal shift, was typically 1.3% from the measured one (91 crystals) and the entropy at 298 K 1.2% (62), with nine in ten within about 6 and 4%, but one soft polar mode was 30% too low."}, "notes": ["The force constants are from frozen waves at 6 distinct wavevectors, on a superlattice that is at least 16 Å across.", "The LO–TO splitting is from Born charges and ε∞ found by perturbation theory with r²SCAN.", "The optical frequencies at Γ are without the shift of the longitudinal modes.", "The sums over the modes are given whether or not the crystal survives to each temperature, and leave out anharmonicity and thermal expansion.", "An instability between the calculated wavevectors could be missed, as could a weak one to a uniform strain.", "The Debye temperature is that of a Debye spectrum with the same mean frequency, and can lie far from the usual one, which rests on the sound waves.", "The dispersion's lines are in the reciprocal axes of the conventional cell, and run from Γ up to the wave that doubles the primitive cell. A point with * is interpolated, which is least sure for the lowest branches, and can make a real mode imaginary. At ζ = 0 the longitudinal modes have their shift for that direction.", "The remaining notes are on the crystal's structure and ground state.", "In our tests on compounds of Rh, Ir, Pd, Pt or Au with oxygen or a halogen, the gap in r²SCAN was typically 30 to 50% narrower than HSE06's, which may itself be too wide."], "values": {"has_imaginary_modes": false, "highest_frequency_cm-1": 566, "optical_frequencies_at_gamma_cm-1": [85, 85, 85, 89, 89, 89, 100, 100, 100, 209, 209, 209, 218, 218, 218, 222, 222, 222, 271, 271, 271, 495, 495, 513, 513, 513, 547], "highest_longitudinal_frequency_at_gamma_cm-1": 566, "frequencies_at_zone_boundary_cm-1": {"L": [67, 67, 77, 77, 88, 90, 102, 107, 107, 111, 111, 125, 197, 197, 201, 212, 219, 219, 227, 227, 255, 257, 257, 279, 502, 502, 504, 504, 546, 566], "X": [71, 71, 74, 82, 82, 89, 90, 90, 111, 117, 125, 125, 187, 187, 208, 212, 212, 224, 229, 229, 231, 271, 271, 288, 495, 514, 514, 522, 526, 541]}, "dispersion_cm-1": {"(ζ, 0, 0)": {"ζ = 0": [0, 0, 0, 85, 85, 85, 89, 89, 89, 100, 100, 123, 209, 209, 209, 218, 218, 218, 222, 222, 251, 271, 271, 273, 495, 495, 513, 513, 547, 566], "ζ = 1/2": [43, 43, 77, 82, 87, 87, 87, 95, 95, 107, 107, 137, 197, 197, 217, 217, 220, 221, 223, 225, 225, 271, 271, 276, 495, 503, 514, 514, 544, 554], "ζ = 1": [71, 71, 74, 82, 82, 89, 90, 90, 111, 117, 125, 125, 187, 187, 208, 212, 212, 224, 229, 229, 231, 271, 271, 288, 495, 514, 514, 522, 526, 541]}, "(ζ, ζ, 0)": {"ζ = 0": [0, 0, 0, 85, 85, 85, 89, 89, 89, 100, 100, 123, 209, 209, 209, 218, 218, 218, 222, 222, 251, 271, 271, 273, 495, 495, 513, 513, 547, 566], "ζ = 1/2": [59, 64, 80, 81, 88, 91, 97, 102, 105, 110, 112, 123, 196, 199, 210, 213, 218, 222, 224, 225, 237, 257, 276, 276, 500, 502, 504, 517, 545, 557], "ζ = 1": [71, 71, 74, 82, 82, 89, 90, 90, 111, 117, 125, 125, 187, 187, 208, 212, 212, 224, 229, 229, 231, 271, 271, 288, 495, 514, 514, 522, 526, 541]}, "(ζ, ζ, ζ)": {"ζ = 0": [0, 0, 0, 85, 85, 85, 89, 89, 89, 100, 100, 123, 209, 209, 209, 218, 218, 218, 222, 222, 251, 271, 271, 273, 495, 495, 513, 513, 547, 566], "ζ = 1/4*": [43, 43, 65, 85, 85, 88, 93, 97, 97, 106, 106, 122, 202, 202, 210, 215, 220, 220, 224, 224, 249, 264, 264, 276, 498, 498, 510, 510, 546, 565], "ζ = 1/2": [67, 67, 77, 77, 88, 90, 102, 107, 107, 111, 111, 125, 197, 197, 201, 212, 219, 219, 227, 227, 255, 257, 257, 279, 502, 502, 504, 504, 546, 566]}}, "density_of_states": {"bin_width_cm-1": 40, "percent_of_modes": [1, 10, 26, 3, 5, 24, 10, 1, 0, 0, 0, 0, 13, 6, 1]}, "mean_frequency_cm-1": 233, "mean_frequency_by_element_cm-1": {"Rb": 85, "Na": 221, "Rh": 257, "F": 280}, "debye_temperature_of_the_mean_frequency_K": 446, "widest_gap_cm-1": 207, "branch_groups": [{"branches": 12, "range_cm-1": [0, 138], "kinetic_energy_percent": {"Rb": 49, "F": 37, "Rh": 12}}, {"branches": 12, "range_cm-1": [187, 288], "kinetic_energy_percent": {"F": 71, "Na": 23}}, {"branches": 6, "range_cm-1": [495, 566], "kinetic_energy_percent": {"F": 85, "Rh": 15}}], "zero_point_energy_meV_per_atom": 43.3, "vibrational_free_energy_meV_per_atom": {"50 K": 43, "100 K": 39, "200 K": 23, "298 K": -3, "600 K": -123, "1000 K": -341}, "vibrational_entropy_J_per_K_mol_atoms": {"50 K": 3.2, "100 K": 9.9, "200 K": 21.3, "298 K": 29.5, "600 K": 45.7, "1000 K": 58.2}, "isochoric_heat_capacity_J_per_K_mol_atoms": {"50 K": 6.4, "100 K": 13.1, "200 K": 19.3, "298 K": 21.8, "600 K": 24.0, "1000 K": 24.6}, "isochoric_specific_heat_at_298_K_J_per_g_K": 0.532, "mean_on_site_force_constant_N_per_m": {"Rb": 40, "Na": 70, "Rh": 605, "F": 117}, "rms_displacement_along_one_axis_at_298_K_Å": {"Rb": 0.12, "Na": 0.101, "Rh": 0.079, "F": 0.125}, "rms_displacement_along_one_axis_at_0_K_Å": {"Rb": 0.05, "Na": 0.06, "Rh": 0.034, "F": 0.068}}, "structure": {"cell": {"a": 8.467}, "sites": [["Rb", "8c", 0.25, 0.25, 0.25], ["Na", "4a", 0, 0, 0], ["Rh", "4b", 0.5, 0.5, 0.5], ["F", "24e", 0.2653, 0, 0]], "relaxed_in": "r²SCAN", "starting_structure": "a measured one from the Crystallography Open Database"}, "ground_state": {"method": "r²SCAN", "program": "dft", "energy_above_hull_meV_per_atom": 0, "magnetic_order": "none"}, "notes_on_the_results": {"notes": ["The zone's boundary is listed only where a wave doubles the cell. The softest mode there has 63% of its kinetic energy on Rb, 19% on F and 18% on Rh, and moves the atoms mostly across the wavevector. Rb moves furthest."]}, "run_times": {"this_property": ["r²SCAN single point, 5 runs (10 atoms, 128 k-points): 8 to 23 s each on 4 vCPUs (AMD EPYC), summing to 91 s.", "r²SCAN single point, 20 runs: from 11 s (20 atoms, 64 k-points) to 35 s (40 atoms, 32 k-points) on 16 vCPUs (AMD EPYC), summing to 6.8 min.", "r²SCAN DFPT permittivity and Born charges with their ground state (10 atoms, 5×5×5 k-mesh, further k-points of its own for the field's response): 18 s on 4 vCPUs (AMD EPYC).", "phonopy, phonon spectrum and thermal properties from given force constants (10 atoms): 3 s on 4 vCPUs (AMD EPYC).", "phonopy, phonon density of states from given force constants (10 atoms): 2 s on 4 vCPUs (AMD EPYC).", "phonopy, phonon dispersion from given force constants (10 atoms): 1 s on 4 vCPUs (AMD EPYC).", "Together these used 1.9 vCPU-hours."]}}